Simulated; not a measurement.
{"formula": "Bi2Te3", "space_group": "R-3m", "property": "surface energy and band edges", "of": {"face": "(0 0 0 1)", "termination": "Te, with Bi at 1.71 Å beneath it as cut"}, "method": {"name": "r²SCAN+rVV10 on a slab, with HSE06 for the band edges that are marked so", "program": "dft", "known_error": "In our tests on ten faces, ionisation energies were on average 0.4 eV off in HSE06 and 0.8 in r²SCAN, and up to 1.1 and 1.7 too low (MgO), and seven faces' affinities 0.3 and 0.4 eV off on average, and up to 0.9 and 1.2; the surface energy is untested."}, "notes": ["Layers, chains or molecules can stay where the learned potential left them, with forces under the limit, so the outer atoms' moves are unsure.", "The cut breaks no bond between nearest neighbours.", "The slab is bare and stoichiometric. A learned potential (PET-OMat) chose its cut and starting positions, from which r²SCAN+rVV10 relaxed it, with its middle held. A reconstruction may have been missed.", "The remaining notes are on the crystal's structure and ground state.", "The ground state's two gaps alone don't show whether spin–orbit coupling has inverted the bands.", "Without spin–orbit coupling, the gap in r²SCAN+rVV10 of a compound of Pb, Bi or Po can be far wider than the real one, as it is in PbTe and Bi₂Te₃.", "With spin–orbit coupling a gap in r²SCAN+rVV10 is usually too narrow, unless the bands are inverted, so it needn't be nearer the real one than the gap without."], "caution": "Some of these results are doubtful; see the notes after them.", "structure": {"cell": {"a": 4.393, "c": 31.47}, "sites": [["Bi", "6c", 0, 0, 0.3982], ["Te", "3a", 0, 0, 0], ["Te", "6c", 0, 0, 0.2141]], "relaxed_in": "r²SCAN+rVV10", "starting_structure": "a measured one from the Crystallography Open Database", "slab": {"atoms": 10, "thickness_A": 21.0, "surface_cell": {"a": 4.39, "b": 4.39, "gamma": 120.0}}}, "values": {"surface_energy_J_per_m2": 0.15, "cleavage_energy_meV_per_A2": 19.2, "ionisation_energy_eV": 5.18, "electron_affinity_eV": 4.48, "ionisation_energy_hse06_eV": 5.29, "electron_affinity_hse06_eV": 4.43, "gap_at_face_eV": 0.7, "tensile_surface_stress_averaged_over_directions_N_per_m": 0.2, "outer_atoms_move_out_from_slab_middle_A": {"Te": 0.0}}, "measured": ["Measured on Bi2Te3 (R-3m): electron affinity 5.2 eV.", "Measured on Bi2Te3 (R-3m): ionisation energy 5.3 eV (photoemission threshold)."], "ground_state": {"method": "r²SCAN+rVV10", "program": "dft", "energy_above_hull_meV_per_atom": 0, "magnetic_order": "none"}, "notes_on_the_results": {"notes": ["The values leave out spin–orbit coupling, which takes the crystal's gap from 0.70 to 0.07 eV, and can move both band edges. If it inverts the bands, the real face may have states that cross the gap.", "The remaining notes are on the crystal's structure and ground state.", "Learned potentials relaxed some other structures of this formula and put them higher, and DFT didn't calculate them, so one may still be lower."]}, "run_times": {"this_property": ["The learned potential PET-OMat, first guess at the structure, which DFT may not use (5 atoms): 10 s on 4 vCPUs (AMD EPYC).", "The learned potential PET-OMat, screening and relaxations of candidate slabs, 2 runs (at most 128 atoms): 49 s (1 face) and 2.3 min (14 faces) on 16 vCPUs.", "r²SCAN+rVV10 relaxation in a fixed cell (5 atoms, 36 k-points, cell with vacuum, 2 steps): 15 s on 4 vCPUs (AMD EPYC).", "r²SCAN+rVV10 relaxation in a fixed cell, 3 runs (cell with vacuum): from 25 s (10 atoms, 36 k-points, 4 steps) to 17 min (45 atoms, 12 k-points, 4 steps) on 16 vCPUs, summing to 26 min.", "r²SCAN+rVV10 single point, 5 runs: from 7 s (5 atoms, 49 k-points, cell with vacuum) to 23 s (5 atoms, 210 k-points) on 4 vCPUs (AMD EPYC), summing to 64 s.", "r²SCAN+rVV10 single point, 3 runs (cell with vacuum): from 33 s (30 atoms, 4 k-points) to 1.9 min (45 atoms, 14 k-points) on 16 vCPUs (AMD EPYC), summing to 3.9 min.", "r²SCAN+rVV10 single point with band energies, 3 runs: from 5 s (5 atoms, 100 k-points, bands at 1 k-point) to 19 s (10 atoms, 49 k-points, bands at 16 k-points, cell with vacuum) on 4 vCPUs (AMD EPYC), summing to 30 s.", "r²SCAN+rVV10 single point with band energies (45 atoms, 14 k-points, bands at 26 k-points, cell with vacuum): 14 min on 16 vCPUs (AMD EPYC).", "HSE06 single point with band energies (5 atoms, 100 k-points, bands at 5 k-points): 51 s on 16 vCPUs (Intel Xeon).", "HSE06 single point, 2 runs (cell with vacuum): 9 s (5 atoms, 16 k-points) and 29 min (30 atoms, 4 k-points) on 16 vCPUs (AMD EPYC).", "Together these used 21 vCPU-hours.", "These runs were for 2 cuts of its faces together."]}}